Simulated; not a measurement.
{"formula": "Cd2Sb3Br", "space_group": "C2/c", "property": "Mössbauer parameters", "of": {"nucleus": "121Sb"}, "method": {"name": "r²SCAN+rVV10", "program": "dft", "known_error": "In our tests its isomer shifts missed 16 measured ones by 0.5 mm/s on average, and its quadrupole couplings missed 83 measured ones of various elements, three of them Sb's, by 10% in the median."}, "notes": ["The parameters are for atoms at rest. Velocities are for the γ ray of 37.13 keV. The coupling is eQVzz, for the ground level's tabulated quadrupole moment Q of −543 mb (Stone, IAEA, INDC(NDS)-0833, 2021). A site's number counts its element's sites in the structure's order.", "The isomer shift is against InSb, from the density at the nucleus by a straight line that is fitted to the measured shifts of 16 sites. In our tests that line put InSb itself at +0.47 mm/s, and not at zero. How well it ranks similar crystals hasn't been tested.", "Spin–orbit coupling is left out, which can move the gradients at and beside Sb. In our tests it moved some heavy elements' by next to nothing, and Bi's in Bi₂Se₃ by over half.", "The remaining notes are on the crystal's structure and ground state.", "Without spin–orbit coupling, a narrow gap in r²SCAN+rVV10 of a compound of Sb, Te, Hg or Tl can be too wide as well as too narrow."], "structure": {"cell": {"a": 8.668, "b": 10.318, "c": 8.8, "beta": 102.18}, "sites": [["Cd", "8f", 0.2321, 0.1501, 0.2993], ["Sb", "4e", 0, 0.7776, 0.25], ["Sb", "8f", 0.1471, 0.0472, 0.9819], ["Br", "4e", 0, 0.3389, 0.25]], "relaxed_in": "r²SCAN+rVV10", "starting_structure": "a calculated one, made by putting other elements into a structure from the Materials Project or the Crystallography Open Database and relaxing it with the learned potential PET-OMat"}, "values": {"sites": {"Sb1": {"isomer_shift_mm_per_s": -0.29, "quadrupole_coupling_mm_per_s": 11.72, "Vzz_1e21_V_per_m2": -26.7, "asymmetry": 0.69, "Vzz_axis": "at 31° to its shortest bond (to Cd)"}, "Sb2": {"isomer_shift_mm_per_s": -0.84, "quadrupole_coupling_mm_per_s": 11.67, "Vzz_1e21_V_per_m2": -26.6, "asymmetry": 0.43, "Vzz_axis": "at 22° to its shortest bond (to Cd)"}}, "mean_isomer_shift_mm_per_s": -0.66}, "ground_state": {"method": "r²SCAN+rVV10", "program": "dft", "energy_above_hull_meV_per_atom": 20, "magnetic_order": "none"}, "notes_on_the_results": {"notes": ["By Löwdin's projections, Sb1's valence shell holds 1.74 s and 3.67 p electrons, of which the p orbital along the axis of Vzz holds 1.54 electrons, and the two across it 1.07 each on average; Sb2's valence shell holds 1.77 s and 3.63 p electrons, of which the p orbital along the axis of Vzz holds 1.53 electrons, and the two across it 1.05 each on average. These counts move charge from anions to cations, so they compare only between sites with like neighbours, and to about 0.03 electron. In our tests such counts followed large changes of a gradient, but not always those of about 10%. In a few test crystals an s electron was worth about −19 mm/s of shift, and a p electron +1."]}, "run_times": {"this_property": ["r²SCAN+rVV10 single point with electric field gradients (12 atoms, 120 k-points): 17 s on 16 vCPUs (Intel Xeon).", "r²SCAN+rVV10 single point (12 atoms, 120 k-points): 16 s on 16 vCPUs (Intel Xeon).", "Together these used 8.8 vCPU-minutes."]}}